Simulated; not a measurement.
{"formula": "HfPt", "space_group": "Cmcm", "property": "relaxed structure and ground state", "method": {"name": "OFR2", "program": "VASP 6.6.1", "in_general": "The crystal is relaxed with density functional theory in VASP, a plane-wave PAW code, using OFR2, a meta-GGA functional that takes the density's Laplacian in place of the orbitals' kinetic energy, with spin. DFT starts from a learned potential's guess (PET-MAD or PET-OMat) where that lies near the starting structure, and from the starting structure too where the guess goes far. A few collinear magnetic orders are tried wherever a moment survives, and the relaxation keeps the starting symmetry unless such an order lowers it. All this is at 0 K, for perfectly ordered crystals, without zero-point energy, spin–orbit coupling, a Hubbard U or long-range dispersion forces. VASP gives the energies, forces and stresses, and our own optimiser moves the atoms and the cell, with the stress corrected for the finite cutoff. In our tests 14 of 17 magnets with up to four atoms gave a result, for 4 to 38 core-hours each, and most larger ones hadn't after three hours on 16 CPUs. Its stress missed its energy's slope by enough to move the volumes of elemental H, Mn and Fe by 4 to 5%, and its forces on Zr were noisy by up to 0.08 eV/Å. Two elements that it doesn't take here converged in it to energies that seem too low by over 0.1 eV per atom, and a compound could do the same.", "caveats": ["In our tests this functional took one or more elements, which it isn't run on, to energies that seem too low by over 0.1 eV per atom. A compound could do the same."]}, "values": {"volume_Å3_per_atom": 18.34, "density_g_per_cm3": 16.91, "formation_energy_eV_per_atom": -1.183, "band_gap_eV": 0.0, "magnetic_order": "none"}, "structure": {"cell": {"a": 3.376, "b": 10.245, "c": 4.242}, "sites": [["Hf", "4c", 0, 0.142, 0.25], ["Pt", "4c", 0, 0.4069, 0.25]], "relaxed_in": "OFR2", "starting_structure": "a calculated one from the Materials Project", "before_relaxation": {"space_group": "Cmcm", "cell": {"a": 3.37, "b": 10.32, "c": 4.263}, "sites": [["Hf", "4c", 0, 0.1423, 0.25], ["Pt", "4c", 0, 0.4069, 0.25]]}}, "notes_on_the_results": {"notes": ["Relaxed HfPt: space group Cmcm, 4 atoms in the primitive cell, 18.34 Å³ per atom, 16.91 g/cm³", "Neighbours: Hf has 7 Pt (1 at 2.71, 4 at 2.76 and 2 at 2.94 Å) and 8 Hf (2 at 3.38, 4 at 3.50 and 2 at 3.60 Å). Pt has 7 Hf (1 at 2.71, 4 at 2.76 and 2 at 2.94 Å) and 2 Pt at 2.85 Å.", "Formation energy: −1.183 eV per atom, from hcp Hf (space group P6_3/mmc) and fcc Pt (space group Fm-3m).", "Magnetism: no moments. No lower state came from starting with parallel spins.", "Band gap (OFR2): none, so it is a metal. The density of states at the Fermi level, averaged over about 0.1 eV, is 0.41 per eV per atom."]}, "run_times": {"this_calculation": ["VASP, OFR2 single point, 3 runs (4 atoms, light settings): from 76 s (72 k-points, spin-polarised) to 2.2 min (320 k-points, spin-polarised) on 4 vCPUs (AMD EPYC), summing to 5.0 min.", "The learned potential PET-OMat, finite-difference Hessian to precondition DFT's relaxation, 2 runs (4 atoms): 9 to 13 s each on 4 vCPUs (AMD EPYC).", "VASP, OFR2 relaxation, 2 runs (4 atoms): 4.8 min (240 k-points, 4 steps) and 5.5 min (1,536 k-points, 3 steps) on 16 vCPUs (AMD EPYC).", "VASP, OFR2 single point with band energies (4 atoms, 576 k-points, bands at 261 k-points): 2.1 min on 16 vCPUs (AMD EPYC).", "Together these used 3.7 vCPU-hours."]}}